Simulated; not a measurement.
{"property": "binding energies and charge levels of a defect pair", "host": "zinc-blende GaAs", "formula": "GaAs", "space_group": "F-43m", "defect": "C on a site of As next to Si on a site of Ga", "symbol": "C_As–Si_Ga", "method": "The defects' values and the gaps are calculated by DFT, and not measured. The main ones are the hybrid HSE06's, with r²SCAN's beside them where those were obtained. The program is the DFT code, a plane-wave PAW code, at 420 eV, with one mean-value k-point in each supercell. In every functional the cell is held at r²SCAN's lattice, and the host's sites and the distances between them are r²SCAN's. At each charge r²SCAN relaxed many starts in the small cell (sites, bonds made or broken, spins and random moves), and the best of those in the main cell. HSE06 then relaxed the best few at the charges that might be stable, with further starts where a carrier might settle on one atom. In the main cell the lowest states' energies add r²SCAN's change from that k-point to a 2×2×2 mesh. Charged cells have Kumagai and Oba's correction (Phys. Rev. B 89, 195205), by our own code, with the static permittivity. Band edges are the perfect crystal's in the same functional, a hybrid's from a coarse mesh plus r²SCAN's change to a fine one, and they aren't shifted to the measured gap. As a check of the size, r²SCAN's lowest structures were relaxed again in the large cell. There is no spin–orbit coupling, dispersion term or vibrational energy. Each run's spin is collinear and fixed. Open shells with no net spin were tried only on dangling bonds in a covalent crystal, or where some moments had turned over by themselves. Holes on separate anions were mostly tried only with parallel spins, so their net spin is undecided.", "known_error": "Against 60 measured levels of pairs, most of them in Si and none a deep one in an oxide, this method's HSE06 missed by 0.09 eV on average and by at most 0.42, so close levels or spins may be in the wrong order, and 14 of the 60 came out metastable or at or beyond a band's edge. Against 18 measured binding energies HSE06 missed by 0.21 eV on average and by at most 0.74, nearly always binding too strongly. Other functionals' values weren't checked against measurements. Levels in wide-gap oxides and nitrides are probably less sure, since they move with the share of exact exchange. The large cell moved about 95% of r²SCAN's levels and bindings by 0.09 eV or less, though it tends to move a layered host's further. Searching 61 defects again, with three times the random moves, found a lower state in HSE06 for 5 of them, by 0.2 to 0.5 eV, and at 7 of 183 stable charges.", "definitions": "The two parts are nearest neighbours of their kinds of site, and an interstitial lies beside its partner or on an atom beside it. A binding energy is the separate parts' energy less the pair's, so it's positive where they attract. At a fixed charge the parts share it in the cheapest way that their counted states allow, which may leave a hole (h⁺) or an electron (e⁻) to the crystal. At a given Fermi level each has its own stable charge, and electrons come and go at that level. A neutral defect is the lowest of its neutral state and its charged ones with their carriers given to the crystal, at the band's edge or self-trapped. Each charge has the lowest sites, shape and spin that were found for it, so a level may join states on unlike sites. Levels are thermodynamic. Stable charges, structures and unlabelled values are HSE06's. A level at or just beyond an edge is of a localised state, and may lie inside the real gap, above all where HSE06's is too narrow. Another functional's values are for the same charges, from its own valence band, and may lie outside its own gap. They're left out where no such state was obtained in it, or its lowest isn't counted. A state isn't counted if a carrier has over 30% of its weight spread on the far half of the atoms, so shallow, hydrogen-like levels are missing, and such a donor or acceptor shows as charged across the gap. Nor is one in which the host breaks down at an extreme charge, by joining its anions with more holes than the parts bring or by further atoms leaving their sites, though most that have a milder charge's shape do count, as do most pairs with v_O at +2. Such states weren't searched in full. A state's energy is its cell's less the perfect cell's, with its electrons exchanged at the valence band's top and no reservoir for its atoms. Its nearest atoms are in Å from its middle. An atom's moment is the spin in its share of the cell, which can be a neighbour's dangling bond's. A small v is a vacancy.", "notes_with_values_in_HSE06_unless_they_name_another_method": [], "band_gap_eV": {"HSE06": 1.35, "r2SCAN": 0.96}, "binding_energies": {"at_fixed_charge": [{"reaction": "C_As(-1) + Si_Ga(+1) → C_As–Si_Ga(0)", "binding_eV": {"HSE06": 0.46, "r2SCAN": 0.45, "r2SCAN_in_the_large_cell": 0.45}}], "by_fermi_level_in_HSE06": [{"fermi_level": "the valence band's top", "reaction": "C_As(-1) + Si_Ga(+1) → C_As–Si_Ga(0)", "binding_eV": {"HSE06": 0.46}}, {"fermi_level": "mid-gap", "reaction": "C_As(-1) + Si_Ga(+1) → C_As–Si_Ga(0)", "binding_eV": {"HSE06": 0.46}}, {"fermi_level": "the conduction band's bottom", "reaction": "C_As(-1) + Si_Ga(+1) → C_As–Si_Ga(0)", "binding_eV": {"HSE06": 0.46}}], "between_neutral_defects_in_HSE06": {"binding_eV": {"HSE06": 1.81}, "with_their_carriers_in_the_crystal": ["C_As(-1)", "Si_Ga(+1)"]}, "further_apart_in_r2SCAN": {"charge": 0, "about": "Some pairings beyond nearest neighbours, on the nearest pair's kinds of site, each relaxed once at its spin, with no search. A negative energy means that it's bound more strongly.", "pairings": [{"sites_apart_Å": 4.7, "energy_above_the_nearest_pair_eV": {"r2SCAN": 0.17}}]}}, "stable_charges_in_HSE06": [0], "charge_transition_levels": [], "parts_alone": {"C_As": {"stable_charges_in_HSE06": [-1], "charge_transition_levels": []}, "Si_Ga": {"stable_charges_in_HSE06": [1], "charge_transition_levels": []}}, "states": [{"method": "HSE06, with r²SCAN's change to the finer mesh in its energy", "charge": 0, "stable_for_fermi_levels_eV": [0.0, 1.35], "net_spin_μB": 0, "structure": "One C lies on a 4-fold site of As, with 1 Si at 1.90 Å and 3 Ga at 2.09 to 2.10 Å. One Si lies 0.39 Å from a 4-fold site of Ga, with 1 C at 1.90 Å and 3 As at 2.44 Å. Those two atoms are 1.90 Å apart.", "energy_eV": {"HSE06": 7756.425}, "of_which_Kumagai_Oba_correction_eV": 0, "nearest_atoms": ["C 0.55 -0.55 -0.55", "Si -0.55 0.55 0.55", "Ga 1.80 0.58 -1.79", "Ga -0.58 -1.80 -1.79", "Ga 1.80 -1.80 0.58", "As 0.61 2.07 2.07", "As -2.07 -0.61 2.07", "As -2.07 2.07 -0.61"]}], "search": {"charges_tried": [-2, -1, 0, 1, 2], "r2SCAN_relaxations_in_the_small_cell": 261, "r2SCAN_relaxations_in_the_main_cell": 7, "HSE06_relaxations": 1}, "host_crystal": {"lattice": "relaxed in r²SCAN", "primitive_cell_Å": ["2.8335 -2.8335 0.0000", "-2.8335 0.0000 -2.8333", "2.8335 2.8335 0.0000"], "atoms_Å": ["Ga 0.0000 0.0000 0.0000", "As 1.4167 -1.4167 -1.4167"], "static_permittivity_in_r2SCAN_xx_yy_zz": [13.6, 13.6, 13.6], "supercells": {"small": {"atoms": 64, "nearest_image_Å": 11.3}, "main": {"atoms": 216, "nearest_image_Å": 17.0, "matrix": [[3, 6, 3], [3, 0, 3], [3, 0, -3]], "k_point": [0.23, -0.23, -0.25]}, "large": {"atoms": 440, "nearest_image_Å": 23.7}}}, "run_times": ["search of many r²SCAN relaxations, four at a time, in the small cell, 9 runs (64 atoms): 1,319 to 2,022 s each on 16 vCPUs (AMD EPYC).", "r²SCAN relaxation, in the main cell: 72 s on 32 vCPUs (AMD EPYC).", "r²SCAN relaxation, in the main cell, 8 runs: 7 to 16 s each on one H100.", "HSE06 band edges, in the primitive cell (2 atoms): 15 s on 32 vCPUs (AMD EPYC).", "r²SCAN band edges, in the primitive cell, 2 runs (2 atoms): 6 to 25 s each on 32 vCPUs (AMD EPYC).", "HSE06 relaxation, in the main cell, 2 runs: 16 to 21 s each on one H100.", "r²SCAN single point, in the main cell on 2×2×2 k-points: 273 s on 32 vCPUs (AMD EPYC).", "r²SCAN single point, in the main cell on 2×2×2 k-points, 4 runs: 11 s each on one H100.", "r²SCAN single point, in the main cell: 5 s on one H100.", "r²SCAN relaxation, in the large cell, 2 runs: 14 to 17 s each on one H100."]}